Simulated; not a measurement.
{"film": "amorphous In–Ga–Zn oxide (In:Ga:Zn = 2:3:1)", "defect": "an oxygen vacancy", "method": "Plane-wave PAW DFT in VASP 6.6.1, with the potentials In_d, Ga_d_GW, Zn, O and H, at 450 eV, in a periodic amorphous cell of about 72 metal atoms, made self-consistent at the one k-point (¼, ¼, ¼). Each run begins with a rough one in PBEsol, which in a charged cell gives a BRMIX warning, as it starts from neutral atoms. Every run is a single point at a structure that r²SCAN relaxed in our DFT code, in a cell that a learned potential had quenched. A defect's structure is a minimum from a search about one site. It needn't be the lowest there, nor its charge the stable one. The cell has one defect for about 100 O, and a uniform background cancels any charge. Its O are matched to the perfect film's by the least movement, which also names any vacant site, and a distance from the defect is from the nearest of that site and its H. r²SCAN and LAK are meta-GGAs, and HSE06 is a screened hybrid. A hyperfine coupling, as ESR or ENDOR sees it, is between the cell's one unpaired electron and a nucleus, with the atoms at rest, scalar relativity and no spin–orbit coupling. It has an isotropic (Fermi contact) part and a dipolar one, and its principal values include both. The core's polarisation is included for O, and left out for the metals. The nuclear g-factors are 5.586 for ¹H, −0.758 for ¹⁷O, 1.231 for ¹¹⁵In, 1.344 for ⁶⁹Ga and 0.350 for ⁶⁷Zn, from PySCF's table. An atom's spin is that within its own sphere, so the atoms' spins add up to less than one, and H's small sphere holds only about 37% of a neutral H atom's. The spread is the share of the atoms over which the spin lies, by the participation ratio of their spins' sizes. The pattern's standard deviation is that in field of all the ESR lines together, resolved splittings included, from the couplings of all the cell's In, Ga and H, taken as those isotopes, over all directions, at a g of 2 and in a much greater field. It isn't one line's width, and where one nucleus gives most of it, ESR may see separate lines. In, Ga and Zn count as bonded to O within 2.65, 2.35 and 2.5 Å, and to H within 2.45, 2.2 and 2.25, and H to O within 1.3.", "film's_making": "The film is modelled by 8 cubic, periodic and stoichiometric cells of 174 atoms, with no surface and no hydrogen of their own. A learned potential cooled each from a melt, at 10 K/ps from 1,900 to 700 K, at no pressure. r²SCAN relaxed the cells to zero pressure, though a cube keeps a shear stress of about 1 GPa, and aged them: it put a vacancy (neutral, and +2) or a proton at each O, or a hydride beside each metal atom, relaxed, undid that and relaxed again, and kept any form that was over 0.04 eV lower with no O–O or metal–metal bond. A wider search can still find lower ones. A sputtered or ALD film isn't made so, and its structure may differ.", "known_errors": "Such a form is almost never the stable one, and many sites have none. Of about 2,100, 99% lay over the mean of the two neighbouring charges in HSE06, and a neutral H atom by 1.7 to 3.2 eV. In eight small radicals in r²SCAN, each element's largest principal values were on average within 3% of those of PySCF with all electrons. In another, whose spin lies in a p orbital of O, r²SCAN's isotropic part there was 50% too large, and HSE06's 4%. At a Zn with spin in its d shell, the core's term that is left out can exceed the isotropic coupling. In six defects' cells in r²SCAN, four k-points moved the largest isotropic coupling by at most 3%, though in three the gap closed, so a larger cell, which wasn't tried, might not hold the electron so. LAK's and HSE06's values are at r²SCAN's structure, and would differ at their own. No second code has repeated a film.", "lab_check": "Against the largest principal values at ten nuclei, of interstitial Zn in ZnSe, H in CaF₂, muonium in MgO and the radicals ZnH, GaO and InO, HSE06's median miss was 5%, with eight within 30%, which passes our bars of 15% and three quarters. r²SCAN's was 5%, and LAK's 6%. But the only Ga and In among them, in GaO and InO, were 46 and 68% too small in HSE06, 30 and 44% in r²SCAN, and 10 and 12% in LAK. We found no measured coupling of a vacancy, or in a film.", "series": "Hyperfine couplings: oxygen vacancies in amorphous In–Ga–Zn oxide (In:Ga:Zn = 2:3:1)", "cell": {"name": "cell 5, site 104", "atoms_with_no_defect": "In24 Ga36 Zn12 O102", "side_Å": 12.95, "film's_density_g/cm³": 5.81}, "charge": "+1", "metals_about_the_vacant_site_in_the_perfect_film": "In2Ga2", "atoms_within_4_Å_of_the_defect_or_described_below,_by_their_numbers_in_this_cell,_xyz_in_Å": "the vacant site: 0.00 0.00 0.00; Ga 48: 1.86 0.26 -0.38; In 6: -1.80 1.08 -1.03; Ga 45: -0.89 -2.34 -0.48; O 146: -2.33 -1.00 -0.90; O 118: -1.40 -1.95 1.36; In 5: -0.87 1.16 2.36; O 105: -2.56 1.04 1.08; O 131: 2.76 0.36 1.20; O 137: 0.68 2.37 1.90; O 172: 0.82 -3.03 -0.15; O 140: -0.67 2.96 -0.82; O 96: 2.23 1.84 -1.25; O 87: -0.79 1.00 -2.88; O 108: 2.70 -1.10 -1.35; O 119: -0.36 -2.20 -2.33; O 169: 0.37 -0.22 3.26; In 7: 0.72 2.52 -2.47; Ga 32: 2.15 0.13 2.93; In 12: -3.35 -1.32 1.03; Zn 65: 0.41 3.73 0.63; In 1: 1.68 -2.87 -2.10; In 18: -3.04 -2.18 -2.62", "about_this_form": ["In r²SCAN this form's highest filled level lies over the conduction edge or within 0.6 eV of it, so in a larger cell the band may take its electrons.", "The perfect film here is a lower form of the cell, to which the search for this defect led."], "electrons": "one more than O²⁻, OH⁻, H⁻ and H₂ need", "energy_over_the_mean_of_the_two_neighbouring_charges'_forms_in_HSE06_in_dft,_which_is_positive_if_this_form_is_never_the_stable_one_eV": 0.05, "spin's_spread": {"r²SCAN": 0.041, "LAK": 0.04, "HSE06": 0.034}, "atom_with_the_most_spin_in_its_sphere": {"r²SCAN": "Ga 48", "LAK": "Ga 48", "HSE06": "Ga 48"}, "nuclei,_which_are_any_H_and_the_atoms_with_the_most_spin_or_contact_density": [{"nucleus": "⁶⁹Ga of atom 48", "neighbours": "O at 1.82, 1.84 and 1.87 Å; nearest metal Zn at 3.10 Å", "from_the_defect_Å": 1.91, "in_the_perfect_film": "O at 1.82, 1.84, 1.87 and 1.88 Å; nearest metal Zn at 3.13 Å", "moved_from_there_Å": 0.07, "spin_in_s,_p_and_d": {"r²SCAN": "0.091 0.100 0.005", "LAK": "0.093 0.099 0.004", "HSE06": "0.093 0.102 0.007"}, "isotropic_coupling_MHz": {"r²SCAN": 1752, "LAK": 1814, "HSE06": 1762}, "principal_values_MHz": {"r²SCAN": [1688, 1689, 1880], "LAK": [1745, 1746, 1952], "HSE06": [1696, 1697, 1894]}}, {"nucleus": "¹⁷O of atom 96", "neighbours_(and_how_many_O_each_metal_has)": "Ga at 1.84 Å (3 O), In at 2.06 Å (6 O), Zn at 2.10 Å (5 O)", "from_the_defect_Å": 3.15, "in_the_perfect_film": "Ga at 1.84 Å (4 O), In at 2.06 Å (6 O), Zn at 2.07 Å (5 O)", "moved_from_there_Å": 0.05, "spin_in_s,_p_and_d": {"r²SCAN": "0.004 0.050 0.000", "LAK": "0.005 0.053 0.000", "HSE06": "0.005 0.048 0.000"}, "isotropic_coupling_MHz": {"r²SCAN": -38.1, "LAK": -40.2, "HSE06": -38.4}, "principal_values_MHz": {"r²SCAN": [-27.7, -28.4, -58.1], "LAK": [-30.1, -30.5, -60.2], "HSE06": [-28.0, -28.9, -58.3]}}, {"nucleus": "¹⁷O of atom 131", "neighbours_(and_how_many_O_each_metal_has)": "Ga at 1.82 Å (3 O), Ga at 1.85 Å (4 O), Zn at 1.95 Å (4 O)", "from_the_defect_Å": 3.03, "in_the_perfect_film": "Ga at 1.82 Å (4 O), Ga at 1.85 Å (4 O), Zn at 1.94 Å (4 O)", "moved_from_there_Å": 0.02, "spin_in_s,_p_and_d": {"r²SCAN": "0.004 0.036 0.000", "LAK": "0.004 0.040 0.000", "HSE06": "0.004 0.035 0.000"}, "isotropic_coupling_MHz": {"r²SCAN": -34.6, "LAK": -36.1, "HSE06": -34.6}, "principal_values_MHz": {"r²SCAN": [-26.9, -27.2, -49.5], "LAK": [-28.3, -28.4, -51.7], "HSE06": [-27.0, -27.5, -49.4]}}, {"nucleus": "¹¹⁵In of atom 6", "neighbours": "O at 2.12, 2.13, 2.15, 2.21 and 2.24 Å; nearest metal Ga at 3.05 Å", "from_the_defect_Å": 2.33, "in_the_perfect_film": "O at 2.13, 2.15, 2.17, 2.22, 2.22 and 2.27 Å; nearest metal Ga at 3.04 Å", "moved_from_there_Å": 0.05, "spin_in_s,_p_and_d": {"r²SCAN": "0.011 0.008 0.005", "LAK": "0.009 0.007 0.005", "HSE06": "0.012 0.009 0.005"}, "isotropic_coupling_MHz": {"r²SCAN": 329, "LAK": 251, "HSE06": 346}, "principal_values_MHz": {"r²SCAN": [316, 318, 353], "LAK": [237, 239, 276], "HSE06": [332, 333, 374]}}, {"nucleus": "¹¹⁵In of atom 5", "neighbours": "O at 2.02, 2.05, 2.06 and 2.13 Å; nearest metal Ga at 3.24 Å", "from_the_defect_Å": 2.78, "in_the_perfect_film": "O at 2.05, 2.06, 2.14, 2.15 and 2.40 Å; nearest metal Ga at 3.18 Å", "moved_from_there_Å": 0.41, "spin_in_s,_p_and_d": {"r²SCAN": "0.003 0.001 0.001", "LAK": "0.002 0.000 0.001", "HSE06": "0.003 0.002 0.001"}, "isotropic_coupling_MHz": {"r²SCAN": 103, "LAK": 70, "HSE06": 96}, "principal_values_MHz": {"r²SCAN": [99, 101, 108], "LAK": [66, 68, 76], "HSE06": [92, 93, 103]}}, {"nucleus": "¹¹⁵In of atom 18", "neighbours": "O at 2.08, 2.20, 2.25, 2.32, 2.33 and 2.34 Å; nearest metal Ga at 3.04 Å", "from_the_defect_Å": 4.57, "in_the_perfect_film": "O at 2.09, 2.16, 2.21, 2.28, 2.38, 2.40 and 2.65 Å; nearest metal Zn at 3.06 Å", "moved_from_there_Å": 0.07, "spin_in_s,_p_and_d": {"r²SCAN": "0.002 0.001 0.000", "LAK": "0.002 0.001 0.000", "HSE06": "0.002 0.001 0.000"}, "isotropic_coupling_MHz": {"r²SCAN": 74.3, "LAK": 55.2, "HSE06": 60.7}, "principal_values_MHz": {"r²SCAN": [73.5, 73.6, 75.8], "LAK": [54.4, 54.4, 56.7], "HSE06": [59.9, 60.0, 62.3]}}], "ESR_pattern's_standard_deviation_mT": {"whole": {"r²SCAN": 79.8, "LAK": 78.1, "HSE06": 80.4}, "without_the_nucleus_that_adds_most": {"r²SCAN": 38.1, "LAK": 28.9, "HSE06": 38.7}}, "run_times": ["r²SCAN single point with spin, and hyperfine couplings, in VASP (173 atoms): 2,148 s on 16 vCPUs (AMD EPYC).", "LAK single point with spin, and hyperfine couplings, in VASP (173 atoms): 2,010 s on 16 vCPUs (AMD EPYC).", "HSE06 single point with spin, and hyperfine couplings, in VASP (173 atoms): 3,453 s on 32 vCPUs (Intel Xeon)."]}